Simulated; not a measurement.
{"formula": "AgMgInSe3", "space_group": "Cm", "property": "lattice thermal conductivity", "of": {"temperature_K": 300}, "method": {"name": "the phonons' Boltzmann equation with three-phonon, four-phonon and isotope scattering, and wave-like tunnelling between branches, on forces from r²SCAN+rVV10", "program": "The DFT code, phono3py 4.13 and FourPhonon 1.3, with our own scripts for the force constants", "known_error": "In our test of r²SCAN near 300 K on 7 crystals with such strongly damped phonons, it was typically a factor of 1.4 from the measured value, and mostly too low."}, "notes": ["The crystal is taken as perfectly ordered, and any mixing of its elements on one kind of site, as in a solid solution, would usually lower the conductivity, and greatly if their masses differ widely.", "The conductivity is a mean over directions, for the perfect lattice as it is at 0 K, whether or not that survives to this temperature.", "The force constants were fitted to the forces in 244 randomly displaced supercells, with Born charges found by perturbation theory with r²SCAN.", "The strongest bonds set the cubic forces' share, which says little of a loosely held atom.", "The carriers' medians are weighted by the heat that each mode carries, and that of the free path needn't be the product of the other two. These medians follow whichever modes still carry the heat, so more scattering can raise them.", "Branches are counted from the lowest at each wavevector.", "The phonons' mesh has 2,210 wavevectors, and a listed mode's share of the heat is that of all its equivalent wavevectors together. The modes nearest Γ also stand for the longer waves that the mesh misses, so their shares, and those of the lowest frequencies, depend on the mesh. The four-phonon rates are sampled at random, so the lifetime and share of a mode that is scattered mostly that way can be far off.", "Tunnelling between branches is in the conductivity, and is left out of the shares of the heat and of the medians.", "The grains' walls are taken to scatter every phonon. The values by axis within one grain have the bulk crystal's tunnelling.", "An element's sites are numbered in the order in which the structure lists them.", "Wavevectors q are in the reciprocal axes of the conventional cell.", "The remaining notes are on the crystal's structure and ground state.", "r²SCAN+rVV10 puts Cu's and Ag's filled d levels too high, so such a compound's gap is typically 0.6 to 1.1 eV too narrow, and can close."], "caution": "Some of these results are doubtful; see the notes after them.", "structure": {"cell": {"a": 14.105, "b": 4.231, "c": 6.042, "beta": 115.62}, "sites": [["Ag", "2a", 0, 0, 0], ["Mg", "2a", 0.3367, 0, 0.3397], ["In", "2a", 0.6652, 0, 0.652], ["Se", "2a", 0.1716, 0, 0.9194], ["Se", "2a", 0.4973, 0, 0.2547], ["Se", "2a", 0.8312, 0, 0.5721]], "relaxed_in": "r²SCAN+rVV10", "starting_structure": "a calculated one, made by putting other elements into a structure from the Materials Project or the Crystallography Open Database and relaxing it with the learned potential PET-OMat"}, "values": {"conductivity_W_per_m_K": 1.1, "conductivity_by_axis_W_per_m_K": {"a": 0.93, "b": 1.5, "c": 0.91}, "isotopically_pure_conductivity_W_per_m_K": 1.1, "conductivity_in_100_nm_grains_W_per_m_K": 0.83, "conductivity_by_axis_within_one_100_nm_grain_W_per_m_K": {"a": 0.65, "b": 1.2, "c": 0.6}, "frequency_below_which_heat_is_carried_in_100_nm_grains_cm-1": {"50%": 43, "90%": 104}, "percent_of_heat_by_the_lowest_three_branches_in_100_nm_grains": 44, "lattice_thermal_diffusivity_mm2_per_s": 0.76, "isochoric_heat_capacity_MJ_per_m3_K": 1.45, "heat_carriers": {"median_free_path_nm": 12, "median_speed_km_per_s": 1.6, "median_lifetime_ps": 8.4, "percent_of_heat_capacity_that_carries_half_the_heat": 1.2}, "frequency_below_which_heat_is_carried_cm-1": {"50%": 31, "90%": 89}, "percent_of_heat_by_frequency_cm-1": {"0 to 20": 36, "20 to 40": 23, "40 to 60": 18, "60 to 80": 10, "80 to 100": 5, "100 to 120": 3, "120 to 140": 1, "over 140": 5}, "percent_of_heat_by_branch": {"1": 17, "2": 30, "3": 11, "4": 13, "5": 7, "6": 7, "7 to 18": 15}, "modes_that_carry_the_most_heat": [{"branch": 2, "at": "q = (1/5, 0, 0)", "equivalent_wavevectors": 2, "frequency_cm-1": 12, "speed_km_per_s": 2.1, "lifetime_ps": 170, "percent_of_heat": 3.4}, {"branch": 3, "at": "q = (3/65, 0, 1/13)", "equivalent_wavevectors": 2, "frequency_cm-1": 21, "speed_km_per_s": 3.9, "lifetime_ps": 48, "percent_of_heat": 3.0}, {"branch": 2, "at": "q = (2/13, 0, −1/13)", "equivalent_wavevectors": 2, "frequency_cm-1": 8, "speed_km_per_s": 1.8, "lifetime_ps": 210, "percent_of_heat": 2.6}, {"branch": 2, "at": "q = (0, 1/17, 0)", "equivalent_wavevectors": 2, "frequency_cm-1": 10, "speed_km_per_s": 2.1, "lifetime_ps": 120, "percent_of_heat": 2.2}, {"branch": 2, "at": "q = (2/13, 1/17, −1/13)", "equivalent_wavevectors": 4, "frequency_cm-1": 12, "speed_km_per_s": 2.3, "lifetime_ps": 53, "percent_of_heat": 2.0}, {"branch": 1, "at": "q = (2/13, 0, −1/13)", "equivalent_wavevectors": 2, "frequency_cm-1": 8, "speed_km_per_s": 1.8, "lifetime_ps": 150, "percent_of_heat": 1.8}, {"branch": 2, "at": "q = (3/65, 0, 1/13)", "equivalent_wavevectors": 2, "frequency_cm-1": 9, "speed_km_per_s": 1.7, "lifetime_ps": 120, "percent_of_heat": 1.5}, {"branch": 1, "at": "q = (3/65, 1/17, 1/13)", "equivalent_wavevectors": 4, "frequency_cm-1": 9, "speed_km_per_s": 1.4, "lifetime_ps": 110, "percent_of_heat": 1.5}], "heat_capacity_weighted_anharmonic_linewidth_percent_of_frequency": 4.8, "cubic_forces_at_classical_thermal_displacements_percent_of_harmonic": 23, "four_phonon_percent_of_heat_carrying_phonons_scattering": 38, "tunnelling_percent_of_conductivity": 8}, "ground_state": {"method": "r²SCAN+rVV10", "program": "dft", "energy_above_hull_meV_per_atom": 26, "magnetic_order": "none"}, "notes_on_the_results": {"notes": ["The conductivity would be 80% higher without four-phonon scattering, and 1% lower in the relaxation-time approximation. The rise without four-phonon scattering is more than those collisions' share suggests, partly since it rests on modes with little other scattering, which are sampled coarsely.", "Our own correction for the longest sound waves, which phono3py's mesh samples poorly, gives 11% of the conductivity.", "Tunnelling isn't calculated again for the mean values without four-phonon scattering, with one isotope of each element and in grains, but is held at 0.09 W/(m K).", "By the fitted force constants, the lowest optical mode at Γ is 28 cm⁻¹, moving the atoms mostly along b, with 45% of its kinetic energy on Ag, 37% on Se (17% on Se2 and 12% on Se3) and 14% on In; and the lowest mode of the waves that double the cell, at the zone-boundary point q = (1, 0, 0), is 19 cm⁻¹, moving the atoms mostly along b, with 57% of its kinetic energy on Ag and 36% on Se (28% on Se2). Under 40 cm⁻¹ the fit can be off by tens of cm⁻¹, and can hide a weak instability.", "At 300 K its phonons are strongly damped. Heat then also shifts their frequencies, which is left out, and can change the value by a third or more.", "A separate calculation of its harmonic spectrum, by frozen waves, found no imaginary mode at its own wavevectors."]}, "run_times": {"this_property": ["Drawing of randomly displaced supercells: 1 s on 4 vCPUs (AMD EPYC).", "r²SCAN+rVV10 single point, 176 runs: from 7 s (24 atoms, 12 k-points) to 35 s (30 atoms, 12 k-points) on 16 vCPUs, summing to 35 min.", "r²SCAN+rVV10 single point, 72 runs (18 atoms): from 13 s (12 k-points) to 27 s (18 k-points) on 4 vCPUs (AMD EPYC), summing to 24 min.", "r²SCAN DFPT permittivity and Born charges with their ground state (6 atoms, 243 k-points, further k-points of its own for the field's response): 55 s on 16 vCPUs (AMD EPYC).", "phono3py and FourPhonon, phonon Boltzmann transport with three-phonon scattering and randomly sampled four-phonon processes, after a fit of force constants to given forces (6 atoms, 2,210 three-phonon q-points): 12 min on 16 vCPUs (AMD EPYC).", "Together these used 14 vCPU-hours."]}}